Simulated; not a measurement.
{"formula": "ScRuGa", "space_group": "Imma", "property": "magnetic moments under pressure", "method": {"name": "r²SCAN, from cells of slightly less and more volume with the shape and atoms relaxed, at 0 K", "program": "dft", "known_error": "In our tests of r²SCAN on three strongly magnetic metals, the net moment's fall with pressure was within 12% of the measured one in two of them, but three times too small in YFe₂, and in 29 crystals whose d ln m/d ln V was 1 or more, another meta-GGA found no magnetic order in half, and typically differed by a factor of two in the rest."}, "caution": "The crystal's structure or ground state is in some doubt; see the notes after the results.", "structure": {"cell": {"a": 5.212, "b": 5.469, "c": 6.896}, "sites": [["Sc", "4e", 0, 0.25, 0.6395], ["Ru", "4a", 0, 0, 0], ["Ga", "4c", 0.25, 0.25, 0.25]], "relaxed_in": "r²SCAN", "starting_structure": "a calculated one from the Alexandria database"}, "values": {"log_moment_slope_with_log_volume": 3.56, "hydrostatic_bulk_modulus_GPa": 145}, "ground_state": {"method": "r²SCAN", "program": "dft", "energy_above_hull_meV_per_atom": 37, "magnetic_order": "antiferromagnetic", "kind_of_order_is_decided_in_this_method": false}, "notes_on_the_results": {"notes": ["With 2% less and more volume (steps of 0.02 in ln V), and the shape and atoms relaxed, in the same magnetic order, the pressure changes by +3.03 and −2.77 GPa, which is a bulk modulus of 145 GPa. Each 1% of volume changes a by 0.47%, b by 0.30% and c by 0.22%.", "The integral of the spin density's size, which is 0.14 μB per atom, changes by −7.04% when squeezed and by +7.19% when stretched, so d ln m/d ln V is 3.56.", "The remaining notes are on the crystal's structure and ground state.", "The crystal lies 37 meV per atom above another structure of this formula, one built by analogy with a form of ScRuSi, in space group P-62m.", "The magnetic order is undecided, since the lowest states are too close to rank with confidence. DFT often gives a metal weak moments that the real one lacks, so this one's may not be real.", "The ground state leaves out spin–orbit coupling, which is strong on Ru, and can change or remove the moments, and with them the order and any gap."]}, "run_times": {"this_property": ["r²SCAN relaxation in a fixed cell, 7 runs (12 atoms, 500 k-points, spin-polarised): from 25 s (1 step) to 52 s (3 steps) on 16 vCPUs (AMD EPYC), summing to 4.5 min."]}}